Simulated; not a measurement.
{"series": "A molecule parts over two of the surface's atoms (the proton's relay: none; the surface: hydroxylated monoclinic HfO₂(-111), with 2.3 terminal OH, 2.3 bridging OH and 2.3 H₂O per nm²; the atoms to which its halves are drawn: Hf and O)", "what_changes": "the etchant", "about": "These values are gathered from the members' own records, and the series may have further members that aren't given here. A pair of members is compared in the methods that have both. The methods disagree on it if two put it in opposite orders, each by more than any stated margin, and it's otherwise too close to tell if one is within that margin. Signs are counted likewise. A percentage is null where the mean size is within the margin. Agreement between methods doesn't show that they're right.", "quantities": [{"quantity": "the largest rise on the whole way from the reactants to the products, any desorption included, in eV", "methods_and_checks": ["Plane-wave PAW DFT on slabs in the DFT code, with no zero-point terms. A learned potential proposed the structures, r²SCAN+rVV10 converged them, and any other method is a single point on those. This sort of step hasn't been checked against measurements. Where 17 saddles from the same search were set against experiments, mostly for small molecules on silicon and metals, r²SCAN+rVV10's energy from the gas was off by 0.38 eV on average (70% of their mean size), and too low in 16. RPBE has no dispersion term, so can put a state that dispersion binds, as it does a large adsorbed molecule, far too high. The methods' agreement is therefore also counted without it."], "members": [{"member": "HBr", "note": "No saddle was found.", "r²SCAN+rVV10": 0.0}, {"member": "HCl", "note": "No saddle was found.", "r²SCAN+rVV10": 0.0}, {"member": "HF", "note": "A path with no barrier was found. The rise from the adsorbed complex is unknown."}]}, {"quantity": "the reaction energy, in eV", "methods_and_checks": ["Plane-wave PAW DFT on slabs in the DFT code, with no zero-point terms. A learned potential proposed the structures, r²SCAN+rVV10 converged them, and any other method is a single point on those. This sort of step hasn't been checked against measurements. Where 17 saddles from the same search were set against experiments, mostly for small molecules on silicon and metals, r²SCAN+rVV10's energy from the gas was off by 0.38 eV on average (70% of their mean size), and too low in 16. RPBE has no dispersion term, so can put a state that dispersion binds, as it does a large adsorbed molecule, far too high. The methods' agreement is therefore also counted without it."], "members": [{"member": "HBr", "note": "Its path ends as Br (on 1 Hf) + H (on 1 O). It's to the lowest product found, which is at another bond or site than the path. The path's own is -1.64 eV in r²SCAN+rVV10.", "r²SCAN+rVV10": -1.7, "HSE06-D3(BJ)": -1.81, "rev-vdW-DF2": -1.39, "RPBE": -0.75, "ωB97M-V": -1.64}, {"member": "HCl", "note": "Its path ends as Cl (on 1 Hf) + H (on 1 O). It's to the lowest product found, which is at another bond or site than the path. The path's own is -1.58 eV in r²SCAN+rVV10.", "r²SCAN+rVV10": -1.71, "HSE06-D3(BJ)": -1.77, "rev-vdW-DF2": -1.41, "RPBE": -0.81, "ωB97M-V": -1.65}, {"member": "HF", "note": "Its path ends as F (on 1 Hf) + H (on 1 O). It's to the lowest product found, which is at another bond or site than the path. The path's own is -1.67 eV in r²SCAN+rVV10.", "r²SCAN+rVV10": -1.73, "HSE06-D3(BJ)": -1.6, "rev-vdW-DF2": -1.42, "RPBE": -0.89, "ωB97M-V": -1.6}], "agreement": {"margin": 0.03, "all methods but RPBE": {"on_each_member's_sign": {"agree": 3, "disagree": 0}, "on_each_pair's_order": {"agree": 0, "disagree": 0, "too_close_to_tell": 3}}, "all methods": {"on_each_member's_sign": {"agree": 3, "disagree": 0}, "on_each_pair's_order": {"agree": 0, "disagree": 3}}, "HSE06-D3(BJ) against r²SCAN+rVV10": {"on_each_member's_sign": {"agree": 3, "disagree": 0}, "on_each_pair's_order": {"agree": 0, "disagree": 0, "too_close_to_tell": 3}, "mean_difference": -0.0133, "mean_absolute_difference_as_percent_of_the_mean_size": 5.8, "mean_absolute_difference_in_changes_between_members_as_percent_of_their_mean_size": null}, "rev-vdW-DF2 against r²SCAN+rVV10": {"on_each_member's_sign": {"agree": 3, "disagree": 0}, "on_each_pair's_order": {"agree": 0, "disagree": 0, "too_close_to_tell": 3}, "mean_difference": 0.307, "mean_absolute_difference_as_percent_of_the_mean_size": 17.9, "mean_absolute_difference_in_changes_between_members_as_percent_of_their_mean_size": null}, "ωB97M-V against r²SCAN+rVV10": {"on_each_member's_sign": {"agree": 3, "disagree": 0}, "on_each_pair's_order": {"agree": 0, "disagree": 0, "too_close_to_tell": 3}, "mean_difference": 0.0833, "mean_absolute_difference_as_percent_of_the_mean_size": 4.9, "mean_absolute_difference_in_changes_between_members_as_percent_of_their_mean_size": null}, "RPBE against r²SCAN+rVV10": {"on_each_member's_sign": {"agree": 3, "disagree": 0}, "on_each_pair's_order": {"agree": 0, "disagree": 0, "too_close_to_tell": 3}, "mean_difference": 0.897, "mean_absolute_difference_as_percent_of_the_mean_size": 52.3, "mean_absolute_difference_in_changes_between_members_as_percent_of_their_mean_size": null}}}]}